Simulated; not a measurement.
{"formula": "La2Co", "space_group": "C2/m", "property": "electric field gradients and quadrupole couplings", "method": {"name": "r²SCAN", "program": "dft", "known_error": "In our tests on 74 crystals, 83 quadrupole couplings of various elements lay typically 10% from the measured ones, and within 25% four times in five, though small ones can be far off."}, "notes": ["The gradients are for atoms at rest. Vzz is the tensor's principal value of largest size. A coupling is the size of eQVzz/h, for the isotope's tabulated quadrupole moment Q (Stone, IAEA, INDC(NDS)-0833, 2021). A site's number counts its element's sites in the structure's order.", "The remaining notes are on the crystal's structure and ground state.", "r²SCAN puts the magnetic metals Cr, Fe and Co too low in energy beside many of their compounds, so one that has been made can seem unstable, most of all where that element is among its competing phases."], "caution": "Some of these results are doubtful; see the notes after them.", "structure": {"cell": {"a": 13.528, "b": 3.846, "c": 8.865, "beta": 131.97}, "sites": [["La", "4i", 0.0596, 0, 0.2624], ["La", "4i", 0.285, 0, 0.2117], ["Co", "4i", 0.4102, 0, 1.0107]], "relaxed_in": "r²SCAN", "starting_structure": "a calculated one from the Alexandria database"}, "values": {"sites": {"La1": {"Vzz_1e21_V_per_m2": 6.82, "asymmetry": 0.68, "isotope": "139La", "quadrupole_coupling_size_MHz": 33.9, "highest_NQR_line_MHz": 6.92}, "La2": {"Vzz_1e21_V_per_m2": -2.16, "asymmetry": 0.0, "isotope": "139La", "quadrupole_coupling_size_MHz": 10.7, "highest_NQR_line_MHz": 2.3}, "Co": {"Vzz_1e21_V_per_m2": -9.04, "asymmetry": 0.09, "Vzz_axis": "at 18° to its shortest bond (to Co)", "isotope": "59Co", "quadrupole_coupling_size_MHz": 91.8, "highest_NQR_line_MHz": 19.7}}}, "ground_state": {"method": "r²SCAN", "program": "dft", "energy_above_hull_meV_per_atom": 59, "magnetic_order": "none"}, "notes_on_the_results": {"notes": ["By Löwdin's projections, Co's d orbitals hold 7.97 electrons, and dxy + dx²−y² − (dxz + dyz)/2 − dz² is +0.08, with z along the axis of Vzz. These counts move charge from anions to cations, so they compare only between sites with like neighbours, and to about 0.03 electron. A positive imbalance makes Vzz more positive, but uneven p orbitals, which aren't counted, often outweigh it.", "At La1 and La2, a coarser mesh of k-points may change the gradient by up to a quarter, or by 0.04 × 10²¹ V/m² where it is small.", "The remaining notes are on the crystal's structure and ground state.", "The crystal's relaxation moved far from the starting structure.", "Another structure of this formula, one from Alexandria in space group Pnma, lies 29 meV per atom below the crystal."]}, "run_times": {"this_property": ["r²SCAN single point with electric field gradients, 2 runs (6 atoms): 20 s (1,120 k-points) and 24 s (2,304 k-points) on 16 vCPUs.", "r²SCAN single point (6 atoms, 540 k-points): 52 s on 4 vCPUs (Intel Xeon).", "Together these used 15 vCPU-minutes."]}}